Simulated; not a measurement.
{"formula": "Sr2MgSn8", "space_group": "P4/mmm", "property": "optical response and colour of a metal", "method": {"name": "r²SCAN", "program": "dft", "known_error": "In our tests on 21 metals, its reflectance near 633 nm missed the measured one by 4 percentage points in the median, but by 19 to 28 in copper, TiN and AuAl₂, and in an earlier test by 38 in VN."}, "notes": ["The spectrum is that of independent particles, without local fields or spin–orbit coupling. The free electrons' damping isn't calculated, but taken as 0.1 eV. The transitions between bands are smeared by 0.1 eV, and their lifetimes, which would smooth peaks and dips, are left out.", "A reflectance is a flat surface's at normal incidence, and the colour is that of its mirror reflection in daylight. They and ε are means over polarisations. The film is free-standing and has that mean ε, and the sunlight is AM1.5G. The sphere is far smaller than the wavelength, and a value for a range is a mean over photon energy.", "The lowest plasmon is taken as the first energy at which ε₁ rises through zero with an ε₂ under 2, or under 5 if that zero is sharp. The strongest peak of energy loss can lie far higher. Over 8 eV ε₁ often grazes zero, so the plasmon can be many eV wide, and another zero could have counted. Its energy hasn't been tested against measurement.", "The remaining notes are on the crystal's structure and ground state.", "r²SCAN puts grey tin, the reference for Sn, about 0.1 eV per atom too far below white tin, the metal (against the real difference in Mehl et al., arXiv:2010.07168). So a metal's formation energy can be about 0.1 eV too high for each Sn atom, as our fit to measured intermetallics also finds, with a wide scatter. That changes its energy above the hull only where elemental Sn is a competing phase."], "structure": {"cell": {"a": 4.915, "c": 12.883}, "sites": [["Sr", "2g", 0, 0, 0.3105], ["Mg", "1a", 0, 0, 0], ["Sn", "2e", 0, 0.5, 0.5], ["Sn", "2h", 0.5, 0.5, 0.3224], ["Sn", "4i", 0, 0.5, 0.1271]], "relaxed_in": "r²SCAN", "starting_structure": "a calculated one from the Alexandria database"}, "values": {"unscreened_plasma_energy_of_free_electrons_eV": 5.77, "least_unscreened_plasma_energy_over_polarisations_eV": 5.65, "polarisation_of_plasmon_and_onset": "none, as they are those of the mean ε", "lowest_plasmon_eV": 12.81, "interband_onset_eV": null, "reflectance_percent": {"450 nm": 76, "550 nm": 80, "633 nm": 81, "650 nm": 81}, "permittivity_at_633_nm": {"ε1": -24, "ε2": 17}, "interband_ε2": {"0.5 eV": 135, "0.75 eV": 87, "1 eV": 58, "1.25 eV": 40, "1.5 eV": 26, "2 eV": 15, "3 eV": 6.7, "5 eV": 5.4}, "plasmonic_quality_−ε1/ε2_at_633_nm": 1.5, "colour_CIELAB": {"L*": 92, "a*": 0, "b*": 3, "C*": 3}, "sunlight_absorbed_by_an_opaque_piece_percent": 19, "daylight_through_a_10_nm_film_percent": 23, "width_of_hyperbolic_range_eV": 0.0, "absorption_of_a_small_sphere_in_water_um2_per_um3": {"400 to 700 nm": 12, "700 to 1350 nm": 2.0}, "mean_interband_ε2_from_800_to_2500_nm": 63}, "ground_state": {"method": "r²SCAN", "program": "dft", "energy_above_hull_meV_per_atom": 127, "magnetic_order": "none"}, "notes_on_the_results": {"notes": ["The free electrons' plasma energy is 5.77 eV (5.8 across c and 5.6 along c). With the transitions between bands, the lowest plasmon lies at 12.81 eV, where the mean ε₁ rises through zero and ε₂, with the free electrons' part, is 0.24.", "The mean ε₂ of the transitions between bands is already over 1 at 0.3 eV, the lowest energy that is looked at, so no onset is given. A clear window, in which it stays under 1 just above the plasmon, is looked for only where the plasmon lies under 5 eV.", "The absorption of a small sphere of it in water has no strong, clear peak between 0.5 and 5 eV, but rises to 100 μm² per μm³ by 5 eV. The sphere's plasmon needs ε₁ near −3.5 and a small ε₂."]}, "run_times": {"this_property": ["r²SCAN single point with independent-particle optics (11 atoms, 196 k-points, 98-point k-mesh for the optics, 168 bands, k·p interpolation between the k-points): 2.3 min on 4 vCPUs (AMD EPYC)."]}}